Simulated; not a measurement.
{"formula": "CuCd2GaTe4", "space_group": "I-42m", "property": "shifts of the vibrations at Γ with pressure", "method": {"name": "harmonic modes at Γ, from force constants by displacements in r²SCAN+rVV10, in cells with 2% less and more volume, with the shape and atoms relaxed", "program": "The DFT code, with our own scripts for the modes and their slopes", "known_error": "In our tests on 14 insulators without moments, half of 62 measured slopes, all under 10 cm⁻¹ per GPa, were met within 0.4, and nine in ten within 1.1."}, "notes": ["A Grüneisen parameter is −d ln ν/d ln V, and a slope is that times the frequency over the bulk modulus, both at zero pressure and 0 K.", "Under 50 cm⁻¹ neither a Grüneisen parameter nor a slope counts as a value, since a small error in the forces can change them much.", "In our tests, two codes' Grüneisen parameters differed by up to 0.15 for lines above 170 cm⁻¹, and mostly by up to 0.4 for those from 90 to 150, and none under 90 was compared. For a line near 90 cm⁻¹ that pressure softens fast, they were −5.9 and −4.4.", "Polar modes are taken at their transverse frequencies.", "The values leave out spin–orbit coupling.", "The remaining notes are on the crystal's structure and ground state.", "r²SCAN+rVV10 puts Cu's and Ag's filled d levels too high, so such a compound's gap is typically 0.6 to 1.1 eV too narrow, and can close.", "With spin–orbit coupling a gap in r²SCAN+rVV10 is usually too narrow, so it needn't be nearer the real one than the gap without."], "values": {"highest_mode_slope_cm-1_per_GPa": 6.3, "highest_mode_gruneisen_parameter": 1.59, "least_gruneisen_parameter_of_modes_from_50_cm-1": -0.6, "modes": [{"frequency_cm-1": 43, "symmetry": "E", "allowed_in": "Raman and infrared", "gruneisen_parameter": null, "slope_cm-1_per_GPa": null, "kinetic_energy_and_motion": "Te 46%, Cd 31%, Cu 16%"}, {"frequency_cm-1": 51, "symmetry": "B1", "allowed_in": "Raman", "gruneisen_parameter": -0.2, "slope_cm-1_per_GPa": -0.2, "kinetic_energy_and_motion": "Cd 64%, Te 36%"}, {"frequency_cm-1": 60, "symmetry": "E", "allowed_in": "Raman and infrared", "gruneisen_parameter": -0.6, "slope_cm-1_per_GPa": -0.8, "kinetic_energy_and_motion": "Cd 46%, Te 42%"}, {"frequency_cm-1": 68, "symmetry": "B2", "allowed_in": "Raman and infrared", "gruneisen_parameter": -0.6, "slope_cm-1_per_GPa": -0.8, "kinetic_energy_and_motion": "Te 47%, Cu 32%, Ga 21%"}, {"frequency_cm-1": 127, "symmetry": "A2", "allowed_in": "neither Raman nor infrared", "gruneisen_parameter": 1.3, "slope_cm-1_per_GPa": 3.5, "kinetic_energy_and_motion": "Te 100%"}, {"frequency_cm-1": 128, "symmetry": "A1", "allowed_in": "Raman", "gruneisen_parameter": 1.8, "slope_cm-1_per_GPa": 4.6, "kinetic_energy_and_motion": "Te 100%"}, {"frequency_cm-1": 131, "symmetry": "E", "allowed_in": "Raman and infrared", "gruneisen_parameter": 1.9, "slope_cm-1_per_GPa": 5.0, "kinetic_energy_and_motion": "Cu 41%, Cd 40%"}, {"frequency_cm-1": 141, "symmetry": "A1", "allowed_in": "Raman", "gruneisen_parameter": 1.5, "slope_cm-1_per_GPa": 4.2, "kinetic_energy_and_motion": "Te 100%"}, {"frequency_cm-1": 142, "symmetry": "B2", "allowed_in": "Raman and infrared", "gruneisen_parameter": 1.8, "slope_cm-1_per_GPa": 5.3, "kinetic_energy_and_motion": "Cd 53%, Cu 25%, Te 18%"}, {"frequency_cm-1": 149, "symmetry": "E", "allowed_in": "Raman and infrared", "gruneisen_parameter": 1.6, "slope_cm-1_per_GPa": 5.0, "kinetic_energy_and_motion": "Te 57%, Cd 42%"}, {"frequency_cm-1": 157, "symmetry": "B2", "allowed_in": "Raman and infrared", "gruneisen_parameter": 2.4, "slope_cm-1_per_GPa": 7.7, "kinetic_energy_and_motion": "Te 45%, Cu 35%, Cd 20%; stretches Cu–Te"}, {"frequency_cm-1": 160, "symmetry": "E", "allowed_in": "Raman and infrared", "gruneisen_parameter": 2.5, "slope_cm-1_per_GPa": 8.2, "kinetic_energy_and_motion": "Te 53%, Cu 32%; stretches Cu–Te"}, {"frequency_cm-1": 174, "symmetry": "B1", "allowed_in": "Raman", "gruneisen_parameter": 1.73, "slope_cm-1_per_GPa": 6.1, "kinetic_energy_and_motion": "Te 64%, Cd 36%"}, {"frequency_cm-1": 190, "symmetry": "B2", "allowed_in": "Raman and infrared", "gruneisen_parameter": 1.43, "slope_cm-1_per_GPa": 5.5, "kinetic_energy_and_motion": "Ga 68%, Te 30%; stretches Ga–Te"}, {"frequency_cm-1": 195, "symmetry": "E", "allowed_in": "Raman and infrared", "gruneisen_parameter": 1.59, "slope_cm-1_per_GPa": 6.3, "kinetic_energy_and_motion": "Ga 71%, Te 29%; stretches Ga–Te"}], "bulk_modulus_GPa": 49, "percent_change_of_axes_for_1_percent_of_volume": {"a": 0.36, "c": 0.28}}, "structure": {"cell": {"a": 6.217, "c": 12.656}, "sites": [["Cu", "2a", 0, 0, 0], ["Cd", "4d", 0, 0.5, 0.25], ["Ga", "2b", 0, 0, 0.5], ["Te", "8i", 0.246, 0.246, 0.1125]], "relaxed_in": "r²SCAN+rVV10", "starting_structure": "a calculated one from the Materials Project"}, "ground_state": {"method": "r²SCAN+rVV10", "program": "dft", "energy_above_hull_meV_per_atom": 24, "magnetic_order": "none"}, "notes_on_the_results": {"notes": ["A separate calculation of its harmonic spectrum, by frozen waves, found no imaginary mode at its own wavevectors."]}, "run_times": {"this_property": ["r²SCAN+rVV10 relaxation in a fixed cell, 5 runs (8 atoms, 147 k-points): from 7 s (1 step) to 16 s (3 steps) on 16 vCPUs (AMD EPYC), summing to 52 s.", "r²SCAN+rVV10 finite-difference Γ-point phonons with their ground state, 4 runs (8 atoms): from 66 s (147 k-points) to 5.3 min (600 k-points) on 16 vCPUs (Intel Xeon), summing to 17 min.", "Together these used 4.7 vCPU-hours."]}}